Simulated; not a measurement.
{"formula": "Ca5Ir2", "space_group": "C2/c", "property": "orbital make-up of the electronic states", "method": {"name": "r²SCAN, with Löwdin's projections of the states", "program": "our DFT code", "known_error": "In our tests on 61 crystals, our DFT code and VASP agreed within 0.05 eV on a centre and 1 point on a share nine times in ten, but another choice of orbitals often changes a share by 10 to 60% of itself, and typically moves a centre by 0.1 eV, or by 0.3 for an early metal's d and 0.7 for a metal's p."}, "notes": ["Our DFT code projects the states on free atoms' orbitals, made orthogonal by Löwdin's method, and our own script averages over energy, so counts and shares are approximate.", "A shell's centre is the mean energy of the middle 80% of its filled states, over all its element's atoms, and its marks are the means around their 10% and 90% points. Its count includes its share of the bonds, so a formally empty shell has one too.", "Energies are from the Fermi level, and states are counted down to −12 eV. A shell may have gaps between its marks, so its centre is a mean and needn't be a level. Weight in a distant band can pull a mark far out, and the centre too.", "Densities of states are of both spins, and are converged to about 5%, except beside narrow peaks and in dips. Those at the Fermi level are averaged over about 0.1 eV, so beside a steep edge they take in its tail.", "The empty d shell of Ca is projected on for the shares, and not for the counts.", "The d shell of Ca is wide enough to take in part of the neighbours' states, so its weight at the Fermi level can be too high.", "These states are calculated without spin–orbit coupling, which would split Ir 5d."], "caution": "Some of these results are doubtful; see the notes after them.", "values": {"filled_shells": {"Ir 5d": {"electrons_per_atom": 8.9, "centre_eV": -1.72, "lower_mark_eV": -2.1, "upper_mark_eV": -1.3}}, "states_at_the_fermi_level_per_eV_per_atom": 0.39, "mean_states_per_eV_per_atom_in_ranges_from_the_fermi_level": {"−1.5 to 0 eV": 0.69, "−0.3 to 0 eV": 0.37, "0 to 0.3 eV": 0.35, "0 to 1.5 eV": 0.61}, "shares_at_the_fermi_level_percent": {"Ca 3d": 45, "Ir 5d": 15, "the rest": 40}, "states_at_the_fermi_level_per_eV_per_atom_of_its_element": {"Ca 3d": 0.24, "Ir 5d": 0.21}}, "structure": {"cell": {"a": 15.779, "b": 6.425, "c": 7.632, "beta": 97.77}, "sites": [["Ca", "4e", 0, 0.0768, 0.25], ["Ca", "8f", 0.087, 0.3839, 0.9183], ["Ca", "8f", 0.2174, 0.0812, 0.3251], ["Ir", "8f", 0.1104, 0.2131, 0.5844]], "relaxed_in": "r²SCAN", "starting_structure": "a calculated one from the Alexandria database"}, "ground_state": {"method": "r²SCAN", "program": "our DFT code", "energy_above_hull_meV_per_atom": 0, "magnetic_order": "none"}, "notes_on_the_results": {"notes": ["Within 1.5 eV of the Fermi level the density of states, per eV and atom and averaged over about 0.1 eV, is highest (3.32) at the lower end of that range. Within 1.5 eV of the Fermi level it is lowest (0.25) at −1.15 eV.", "The rest of the states lies in shells that aren't named, such as most elements' outer s, or in no orbital, as between the atoms. At the Fermi level it is so large that the named shells are a poor description. Most metals' empty p shells aren't projected on, so their neighbours' counts and shares take in part of that weight."]}, "run_times": {"this_property": ["Our DFT code, r²SCAN single point with density of states, 2 runs (14 atoms, 180 k-points, 1,089-point k-mesh for the density of states): 42 to 65 s each on 16 vCPUs (AMD EPYC).", "Of these, the runs added for the analysis of the shells (methods run: r²SCAN) used 17 vCPU-minutes.", "Of these, the runs added for the analysis of the Fermi level (methods run: r²SCAN) used 11 vCPU-minutes.", "A calculation may also rest on runs that weren't added for it."]}}